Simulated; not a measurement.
{"formula": "TaCoNiRh", "space_group": "Pmmm", "property": "electric field gradients and quadrupole couplings", "method": {"name": "r²SCAN", "program": "our DFT code", "known_error": "In our tests on 74 crystals, none a known magnet or with a U, 83 quadrupole couplings lay typically 10% from the measured ones, but small ones can be far off, and in four salts with nearly degenerate d orbitals Fe's Mössbauer splittings were mostly 1.6 to 3 times too large."}, "notes": ["The gradients are for atoms at rest. Vzz is the tensor's principal value of largest size. A coupling is the size of eQVzz/h, for the isotope's tabulated quadrupole moment Q (Stone, IAEA, INDC(NDS)-0833, 2021).", "Spin–orbit coupling is left out, which can move the gradients at and beside Ta. In our tests it moved some heavy elements' by next to nothing, and Bi's in Bi₂Se₃ by over half.", "The gradient at Ni is less sure than the known error says. In our repeats of gradients over 0.3 × 10²¹ V/m² that passed our other checks, our DFT code's and VASP's sizes differed by over a quarter at 17 of 48 sites of Ni and 12 of 44 of Ir, against 4% of all others.", "The gradients are those of the magnetic state, whose order, uneven filling of the orbitals or slight distortion can give a site a gradient or an asymmetry that the structure's symmetry forbids. Where it makes a site's atoms differ, the largest is given. An NQR line leaves out the hyperfine field of that order, which would split it.", "The remaining notes are on the crystal's structure and ground state.", "r²SCAN puts the magnetic metals Cr, Fe and Co too low in energy beside many of their compounds, so one that has been made can seem unstable, most of all where that element is among its competing phases.", "r²SCAN can give a metal moments that are too large, or that the real one lacks, and can choose the wrong order."], "caution": "Some of these results are doubtful; see the notes after them.", "structure": {"cell": {"a": 3.662, "b": 3.723, "c": 3.771}, "sites": [["Ta", "1a", 0, 0, 0], ["Co", "1f", 0.5, 0.5, 0], ["Ni", "1g", 0, 0.5, 0.5], ["Rh", "1d", 0.5, 0, 0.5]], "relaxed_in": "r²SCAN", "starting_structure": "a calculated one from the Alexandria database"}, "values": {"sites": {"Ta": {"Vzz_1e21_V_per_m2": 2.86, "asymmetry": 0.23, "isotope": "181Ta", "quadrupole_coupling_size_MHz": 219, "highest_NQR_line_MHz": 46.8}, "Co": {"Vzz_1e21_V_per_m2": 3.44, "asymmetry": 0.63, "Vzz_axis": "along a", "isotope": "59Co", "quadrupole_coupling_size_MHz": 35.0, "highest_NQR_line_MHz": 7.18}, "Ni": {"Vzz_1e21_V_per_m2": 1.71, "asymmetry": 0.47, "isotope": "61Ni", "quadrupole_coupling_size_MHz": 6.69, "highest_NQR_line_MHz": 3.47}, "Rh": {"Vzz_1e21_V_per_m2": -5.2, "asymmetry": 0.59}}}, "ground_state": {"method": "r²SCAN", "program": "our DFT code", "energy_above_hull_meV_per_atom": 12, "magnetic_order": "ferromagnetic"}, "notes_on_the_results": {"notes": ["By Löwdin's projections, Co's d orbitals hold 7.86 electrons, and dxy + dx²−y² − (dxz + dyz)/2 − dz² is +0.04, with z along the axis of Vzz. These counts move charge from anions to cations, so they compare only between sites with like neighbours, and to about 0.03 electron. A positive imbalance makes Vzz more positive, but uneven p orbitals, which aren't counted, often outweigh it.", "At Ta, Ni and Rh, a coarser mesh of k-points may change the gradient by up to a quarter, or by 0.04 × 10²¹ V/m² where it is small."]}, "run_times": {"this_property": ["Our DFT code, r²SCAN single point with electric field gradients, 2 runs (4 atoms, spin-polarised): 71 s (7,260 k-points) and 2.6 min (19,404 k-points) on 16 vCPUs (AMD EPYC).", "Our DFT code, r²SCAN single point (4 atoms, 4,056 k-points, spin-polarised): 46 s on 16 vCPUs (AMD EPYC).", "Together these used 72 vCPU-minutes."]}}